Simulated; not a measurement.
{"material": "amorphous Si₂N₂O", "defect": "Gd in place of Si", "method": "These results are calculated by density functional theory, in the hybrid HSE06 unless a key names another functional. The film is modelled by 6 periodic cells, with no surface, which were chosen from 32 for a low energy, a wide gap and few dangling bonds. First the learned potential PET-MAD-S 1.6 quenched 1 from the melt at about 60 K/ps, with springs to keep hot anions from pairing; learned NEP potentials quenched 5 from the melt at about 4 K/ps and a chosen density, with springs against gas molecules, and the learned PET-MAD-S 1.6 annealed those. r²SCAN then aged each by keeping whichever of over 100 local disturbances lowered it, and r²SCAN+rVV10 relaxed it to zero stress. Plain r²SCAN then relaxed its atoms once more. Each site is a random Si atom of a cell. The film only relaxes about the defect, and isn't melted or annealed with it, so an impurity that was there during growth may be bonded otherwise. Our plane-wave PAW DFT code relaxed each charge at fixed volume and spin, first in r²SCAN (500 eV) from distorted starts and from the neighbouring charges' structures, and then in HSE06 (450 eV) from the best of those, at the k-point (¼, ¼, ¼), with Γ too for the band edges. Spin–orbit coupling and zero-point motion are left out. Charged cells have Kumagai and Oba's correction, and vertical levels that of Gake et al., both in our own code, with the film's dielectric constants from perturbation theory in r²SCAN, at Γ in one to three of its cells.", "known_error": "In our tests, mostly on vacancies, H and main-group guests in oxides and nitrides, a site's thermodynamic level in HSE06 moved by 0.05 eV in VASP at the same structures (root mean square), by 0.2 in a cell four times as large, and by 0.2 with 60% more starts, which moved a mean of six sites by 0.1. Most hardly moved, and a few by 1 eV or more. Those starts moved HSE06's vertical levels by 0.4 eV, and formation energies in both HSE06 and r²SCAN by 0.2, apart from two sites in Si₃N₄. Where we compared them, HSE06's gaps of such cells lay from about 1.5 eV under measured ones (SiO₂ and AlN) to about 1 over (Nb₂O₅), so whether a level near an edge is in a real film's gap isn't settled.", "check_against_measurements": "We found no measured level of an identified defect in an amorphous nitride. In HSE06, eleven vertical levels in amorphous oxides were 0.9 eV from measured absorption, photoemission and detrapping energies (root mean square), which misses our bar of 0.6, though an absorption also has the attraction that these leave out. The error in a change was 1.2 eV, against 2.1 for predicting none. HSE06's thermodynamic levels in two silicate glasses failed against redox potentials in melts: under 80% of pairs were in order, and changes were worse than predicting none. A melt compensates each charge and these cells don't, and the errors follow the defect's charge, by about 1 eV for each unit.", "warnings": ["Where a relaxed state has an unpaired hole on the film's anions, its spin was only tried parallel to the 4f shell's."], "definitions": "A level is the Fermi level at which two relaxed charges are equal in energy, whatever barrier lies between them. A vertical level keeps the atoms of its first charge, and has no attraction between electron and hole. Each method's edges are its own highest filled and lowest empty levels of the same cell with nothing added. They can be tail states, and they and the film's own traps can lie on the miscoordinated atoms that a fast quench leaves. U is the level at which a charge gains an electron less that at which it loses one. It is given only at sites where every carrier is on or beside the defect, and the spin on the Gd changes in both steps with no bond between anions made or broken, so its mean needn't be the difference of the mean levels. A carrier counts as spread if under about half of it lies in a sphere of 15 atoms' volume. So small a cell can't hold a shallow, hydrogen-like state. A state with no unpaired electron is spin-restricted. Each method has its own state of each charge, which is the lowest that it found, except that one with a spread carrier has to be 0.7 eV lower to count, and one with a carrier trapped elsewhere 0.5 eV. Charges that weren't tried can be lower, as the film itself can trap further carriers. A bond is any contact within 0.45 Å of the covalent radii's sum that no third atom bridges at over 80°. Formation energies have the Fermi level at the method's own valence edge, and exchange atoms with hcp Gd and Si. They leave out what the glass itself gained, where undoing the defect shows a gain. If the Gd held all the change, its formal valence would be the charge plus 4. An atom's spin or share is that in its Voronoi cell.", "charges_tried": ["0", "−1"], "site": "3 of 6", "place_angstrom": [7.17, 0.12, 0.64], "bonds_of_the_Si_that_was_there_in_r2scan": "O at 1.59, O at 1.60, O at 1.64, N at 1.73 Å", "the_host_cells_atoms_by_number_of_bonds_in_r2scan": {"N": {"2": 1, "3": 42, "4": 1}, "O": {"2": 22}, "Si": {"4": 44}}, "structure_before_relaxing_made_from_the_r2scan_host": {"lattice_angstrom": [[10.882, 0.043, 0.028], [0.043, 10.531, -0.112], [0.028, -0.112, 10.928]], "positions_angstrom": {"N1": [3.54, 1.75, 7.59], "N2": [4.37, 1.35, 4.31], "N3": [6.91, 5.54, 5.62], "N4": [8.77, 7.48, 9.7], "N5": [7.25, 0.51, 3.97], "N6": [9.35, 7.92, 1.51], "N7": [2.83, 6.59, 3.69], "N8": [6.58, 8.0, 3.61], "N9": [4.87, 3.47, 5.88], "N10": [1.33, 0.74, 10.61], "N11": [2.66, 8.43, 6.0], "N12": [3.5, 10.51, 1.54], "N13": [9.22, 5.3, 0.28], "N14": [0.47, 10.29, 5.78], "N15": [8.69, 10.05, 10.65], "N16": [6.85, 6.48, 1.31], "N17": [10.92, 7.11, 3.71], "N18": [3.89, 5.09, 1.37], "N19": [2.04, 6.16, 10.32], "N20": [1.95, 9.88, 8.11], "N21": [6.34, 1.31, 6.62], "N22": [5.47, 5.63, 9.98], "N23": [1.88, 7.98, 1.6], "N24": [10.77, 5.55, 8.6], "N25": [2.93, 4.0, 3.85], "N26": [4.69, 7.68, 1.34], "N27": [8.09, 1.67, 8.77], "N28": [4.8, 7.43, 5.56], "N29": [6.72, 2.89, 4.08], "N30": [7.58, 9.65, 8.17], "N31": [2.05, 2.85, 5.73], "N32": [10.25, -0.04, 8.55], "N33": [5.35, 5.42, 3.75], "N34": [8.02, 5.11, 8.52], "N35": [9.54, 5.86, 6.01], "N36": [0.86, 2.49, 1.92], "N37": [0.3, 8.65, 10.29], "N38": [3.69, 9.12, 3.49], "N39": [1.55, 3.73, 10.6], "N40": [7.3, 3.44, 10.73], "N41": [10.88, 4.27, 4.09], "N42": [4.73, 9.72, 7.41], "N43": [5.84, 3.13, 8.7], "N44": [8.96, 3.05, 2.29], "O45": [6.29, 0.71, 10.39], "O46": [0.34, 7.77, 7.07], "O47": [1.95, 0.72, 3.89], "O48": [6.03, 8.27, 9.91], "O49": [2.86, 8.91, 10.51], "O50": [10.34, 1.63, 4.09], "O51": [3.95, 7.26, 8.25], "O52": [1.28, 5.48, 6.0], "O53": [9.19, 1.22, 6.46], "O54": [0.64, 2.01, 7.7], "O55": [7.22, 1.41, 1.57], "O56": [8.78, 5.78, 3.1], "O57": [8.95, 8.87, 4.18], "O58": [8.04, 3.49, 6.53], "O59": [10.03, 2.57, 10.71], "O60": [1.28, 5.42, 1.89], "O61": [6.84, 9.31, 5.75], "O62": [6.55, 7.17, 7.9], "O63": [6.74, 9.43, 1.44], "O64": [3.84, 0.51, 9.84], "O65": [0.08, 9.72, 2.98], "O66": [2.2, 4.15, 8.12], "Si67": [9.97, 5.73, 4.25], "Si68": [1.35, 4.88, 9.32], "Si69": [1.69, 7.78, 10.83], "Si70": [1.44, 6.79, 2.74], "Si71": [4.1, 8.18, 6.9], "Si72": [7.39, 8.16, 8.93], "Si73": [6.05, 1.45, 4.75], "Si74": [6.26, 7.97, 1.94], "Si75": [8.14, 5.13, 6.73], "Si76": [8.88, 3.58, 0.58], "Si77": [2.27, 5.05, 0.65], "Si78": [10.57, 2.9, 3.01], "Si79": [2.83, 0.15, 0.1], "Si80": [5.19, 6.1, 0.76], "Si81": [2.08, 2.7, 7.38], "Si82": [3.43, 8.73, 1.81], "Si83": [6.05, 4.27, 4.82], "Si84": [6.04, 6.73, 4.68], "Si85": [7.97, 2.02, 7.12], "Si86": [0.76, 10.09, 9.39], "Si87": [3.78, 5.25, 3.12], "Si88": [1.28, 9.05, 6.69], "Si89": [0.08, 6.16, 6.92], "Si90": [3.43, 7.88, 4.6], "Si91": [3.47, 0.17, 8.29], "Si92": [5.33, 7.04, 9.05], "Si93": [7.73, 2.02, 2.98], "Si94": [10.62, 0.82, 7.11], "Si95": [6.78, 2.12, 9.77], "Si96": [1.5, 4.24, 4.89], "Si97": [6.36, 10.09, 7.05], "Si98": [6.67, 4.49, 9.46], "Si99": [3.39, 0.25, 3.37], "Si100": [0.43, 0.3, 4.22], "Si101": [3.54, 2.79, 4.89], "Si102": [10.03, 8.44, 3.06], "Si103": [8.55, 6.32, 1.54], "Si104": [0.7, 2.42, 0.31], "Si105": [5.05, 2.54, 7.3], "Si106": [9.27, 5.8, 9.52], "Si107": [8.68, 0.1, 9.11], "Si108": [9.56, 8.53, 10.86], "Si109": [7.42, 9.37, 4.25], "Gd110": [7.17, 0.12, 0.64]}}, "gap_in_hse06_ev": 4.23, "gap_in_r2scan_ev": 3.28, "levels": [{"charges": "0/−1", "above_valence_edge_in_hse06_ev": 0.65, "below_conduction_edge_in_hse06_ev": 3.59, "above_valence_edge_in_r2scan_ev": 0.06, "notes_on_hse06": ["Here a carrier lies mainly on the film's atoms beyond the defect's first neighbours at charge 0, in a trap that the film has anyway or that the defect made."]}], "states_in_hse06": [{"charge": "0", "unpaired_electrons": 8, "carriers": "some trapped elsewhere in the film", "lowest_of_the_charges_tried_at_fermi_levels": "below 0.65 eV", "formation_energy_in_r2scan_ev": -0.07, "bonds_of_the_added_Gd": "O at 2.11, O at 2.13, O at 2.26, O at 2.38, N at 2.63, N at 2.71, O at 2.72, N at 3.12 Å", "atoms_with_most_spin": [{"atom": "Gd110", "spin": 6.98}, {"atom": "N36", "spin": 0.84, "from_the_added_atom_angstrom": 5.9, "bonds": "Si at 1.71, Si at 1.73 Å"}], "unpaired_electrons_tried_in_either_method": [8], "starts": {"HSE06": 3, "r²SCAN": 8}, "largest_force_ev_per_angstrom": 0.02, "relaxed_positions_of_atoms_that_moved_over_0.15_angstrom": {"N3": [6.83, 5.46, 5.74], "N5": [7.26, 0.64, 3.84], "N8": [6.65, 7.77, 3.83], "N15": [8.42, 9.78, 10.36], "N27": [8.25, 1.77, 8.67], "N30": [7.63, 9.69, 7.91], "N43": [5.93, 3.33, 8.52], "N44": [8.84, 2.93, 2.16], "O45": [6.1, 0.9, 9.69], "O48": [6.07, 8.42, 9.97], "O51": [4.0, 7.36, 8.37], "O55": [6.52, 1.73, 1.51], "O57": [8.88, 8.97, 4.07], "O58": [8.23, 3.5, 6.43], "O61": [6.54, 9.61, 5.42], "O62": [6.63, 7.32, 8.01], "O63": [6.97, 9.29, 2.09], "O64": [3.77, 0.46, 9.97], "Si72": [7.52, 8.39, 9.04], "Si74": [6.33, 7.78, 2.2], "Si78": [10.37, 2.87, 3.03], "Si79": [2.71, 0.08, 0.18], "Si84": [5.99, 6.66, 4.86], "Si92": [5.43, 7.17, 9.09], "Si93": [7.41, 2.08, 2.77], "Si95": [6.86, 2.25, 9.53], "Si97": [6.35, 10.15, 6.91], "Si109": [7.31, 9.43, 3.92], "Gd110": [5.9, -0.08, 0.56]}}, {"charge": "−1", "unpaired_electrons": 7, "carriers": "on or beside the defect", "lowest_of_the_charges_tried_at_fermi_levels": "above 0.65 eV", "formation_energy_in_r2scan_ev": -0.02, "correction_included_in_hse06_ev": 0.0, "bonds_of_the_added_Gd": "O at 2.11, O at 2.13, O at 2.26, O at 2.39, N at 2.62, O at 2.68, N at 2.74, N at 3.11 Å", "atoms_with_most_spin": [{"atom": "Gd110", "spin": 6.98}], "unpaired_electrons_tried_in_either_method": [7], "starts": {"HSE06": 1, "r²SCAN": 9}, "largest_force_ev_per_angstrom": 0.034, "relaxed_positions_of_atoms_that_moved_over_0.15_angstrom": {"N3": [6.83, 5.46, 5.75], "N5": [7.26, 0.64, 3.84], "N8": [6.64, 7.78, 3.83], "N15": [8.42, 9.77, 10.35], "N27": [8.25, 1.77, 8.68], "N30": [7.63, 9.69, 7.92], "N43": [5.93, 3.34, 8.53], "N44": [8.84, 2.93, 2.17], "O45": [6.11, 0.91, 9.71], "O48": [6.07, 8.42, 9.98], "O51": [4.01, 7.36, 8.37], "O55": [6.5, 1.74, 1.53], "O57": [8.87, 8.96, 4.08], "O58": [8.23, 3.5, 6.44], "O61": [6.55, 9.6, 5.43], "O62": [6.64, 7.33, 8.02], "O63": [6.97, 9.29, 2.09], "O64": [3.79, 0.43, 9.98], "Si72": [7.53, 8.41, 9.06], "Si74": [6.33, 7.79, 2.2], "Si79": [2.7, 0.09, 0.18], "Si84": [5.99, 6.66, 4.86], "Si92": [5.43, 7.17, 9.09], "Si93": [7.43, 2.09, 2.78], "Si95": [6.87, 2.25, 9.54], "Si109": [7.31, 9.43, 3.92], "Gd110": [5.88, -0.06, 0.57]}}]}